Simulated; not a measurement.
{"formula": "Sc2NiPtBi2", "space_group": "Pm", "property": "Bader charges", "method": {"name": "r²SCAN, with Bader's analysis of the density", "program": "our DFT code", "known_error": "In our tests on over 100 crystals, our DFT code's and VASP's mean charges of an element differed by 0.01 e in the median, and by about 0.3 e at most, in perchlorates, where our DFT code's match a calculation with all the electrons."}, "notes": ["Sites are numbered by element in the order of the structure's list, and are given only where an element's atoms differ by 0.05 e or more.", "A Bader charge is not an oxidation state: in a salt it's usually smaller, and in an alloy it also counts how the atoms share the space.", "Our own script averages the atoms' charges, and gives any maximum of the density on a bond between two like atoms of a non-metal or metalloid to those atoms.", "The values leave out spin–orbit coupling.", "The remaining notes are on the crystal's structure and ground state.", "Without spin–orbit coupling, the gap in r²SCAN of a compound of Pb, Bi or Po can be far wider than the real one, as it is in PbTe and Bi₂Te₃.", "With spin–orbit coupling a gap in r²SCAN is usually too narrow, so it needn't be nearer the real one than the gap without."], "structure": {"cell": {"a": 7.795, "b": 4.49, "c": 14.906, "beta": 99.88}, "sites": [["Sc", "1a", 0, 0, 0], ["Sc", "1a", 0.2473, 0, 0.7526], ["Sc", "1a", 0.4954, 0, 0.5019], ["Sc", "1a", 0.7461, 0, 0.2442], ["Sc", "1b", 0.2431, 0.5, 0.2443], ["Sc", "1b", 0.4963, 0.5, 1.0003], ["Sc", "1b", 0.7489, 0.5, 0.7519], ["Sc", "1b", 0.9966, 0.5, 0.5012], ["Ni", "1a", 0.1835, 0, 0.5643], ["Ni", "1a", 0.685, 0, 0.0607], ["Ni", "1a", 0.9371, 0, 0.8148], ["Ni", "1b", 0.1838, 0.5, 0.0601], ["Pt", "1a", 0.4311, 0, 0.3089], ["Pt", "1b", 0.4346, 0.5, 0.8139], ["Pt", "1b", 0.6844, 0.5, 0.5647], ["Pt", "1b", 0.934, 0.5, 0.3093], ["Bi", "1a", 0.1231, 0, 0.3813], ["Bi", "1a", 0.3696, 0, 0.1166], ["Bi", "1a", 0.6359, 0, 0.8792], ["Bi", "1a", 0.8852, 0, 0.6314], ["Bi", "1b", 0.1124, 0.5, 0.8772], ["Bi", "1b", 0.3587, 0.5, 0.6224], ["Bi", "1b", 0.6209, 0.5, 0.3742], ["Bi", "1b", 0.8697, 0.5, 0.1167]], "relaxed_in": "r²SCAN", "starting_structure": "a calculated one from the Open Quantum Materials Database"}, "values": {"mean_charges_e": {"Sc": 1.58, "Ni": -0.85, "Pt": -1.58, "Bi": -0.36}, "charges_of_unlike_sites_e": {"Sc1": 1.53, "Sc2": 1.59, "Sc3": 1.61, "Sc4": 1.61, "Sc5": 1.61, "Sc6": 1.56, "Sc7": 1.59, "Sc8": 1.58, "Bi1": -0.2, "Bi2": -0.54, "Bi3": -0.36, "Bi4": -0.37, "Bi5": -0.52, "Bi6": -0.36, "Bi7": -0.03, "Bi8": -0.53}, "mean_basin_volumes_Å3": {"Sc": 11.9, "Ni": 18.2, "Pt": 27.0, "Bi": 29.8}}, "ground_state": {"method": "r²SCAN", "program": "our DFT code", "energy_above_hull_meV_per_atom": 12, "magnetic_order": "none"}, "run_times": {"this_property": ["Our DFT code, r²SCAN single point with Bader charges (24 atoms, 84 k-points): 2.4 min on 16 vCPUs (Intel Xeon)."]}}